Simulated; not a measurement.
{"formula": "CaW(PO4)2", "space_group": "C2/m", "property": "band gap and magnetic moments under pressure", "method": {"name": "r²SCAN+U (U = 3 eV on W), from cells of slightly less and more volume with the shape and atoms relaxed, at 0 K", "program": "dft", "known_error": "In our tests of r²SCAN on nine mostly stiff crystals without moments, the gap's dE/d ln V was on average 1.0 eV from the measured one and its dE/dP 7 meV per GPa, though a soft crystal's error per GPa can be many times that, and those tests say nothing of a magnet's slopes."}, "notes": ["The slopes leave out spin–orbit coupling, which can change them.", "The remaining notes are on the crystal's structure and ground state.", "The gap in r²SCAN+U may be too narrow, but a U on Mo or W can also open a gap in a crystal that is really a metal.", "The magnetic orders were compared without spin–orbit coupling, which is strong on W, and can change which is lowest.", "r²SCAN+U can choose the wrong magnetic order, or give one to a crystal that really has none."], "caution": "Some of these results are doubtful; see the notes after them.", "values": {"gap_slope_with_pressure_meV_per_GPa": null, "gap_slope_with_log_volume_eV": null, "least_direct_gap_slope_with_log_volume_eV": null, "log_moment_slope_with_log_volume": null, "hydrostatic_bulk_modulus_GPa": null}, "structure": {"cell": {"a": 7.986, "b": 5.323, "c": 7.121, "beta": 91.7}, "sites": [["Ca", "2a", 0, 0, 0], ["W", "2c", 0, 0, 0.5], ["P", "4i", 0.3624, 0, 0.731], ["O", "4i", 0.2431, 0, 0.5558], ["O", "4i", 0.2803, 0, 0.917], ["O", "8j", 0.0273, 0.2601, 0.2859]], "relaxed_in": "r²SCAN+U (U = 3 eV on W)", "starting_structure": "a guess, made by putting other elements into a known structure and scaling its cell"}, "ground_state": {"method": "r²SCAN+U", "program": "dft", "energy_above_hull_meV_per_atom": 5, "band_gap_eV": 2.07, "band_gap_with_spin_orbit_eV": 2.1, "magnetic_order": "antiferromagnetic"}, "notes_on_the_results": {"notes": ["Under pressure the cell has a strain that costs next to nothing, so no slope is given.", "Its elastic constants didn't settle whether the structure is mechanically stable, and these results are for it with its symmetry kept.", "The remaining notes are on the crystal's structure and ground state.", "The lowest calculated mixture of competing phases rests on the fitted energy of W, with which that metal's compounds are usually off by 0.1 eV for each of its atoms, and seldom by over 0.3. Alloys and other metal-rich compounds of W are left out in r²SCAN+U, and one of them might lower the mixture."]}, "run_times": {"this_property": ["r²SCAN+U relaxation in a fixed cell, 7 runs (24 atoms, 160 k-points, spin-polarised): from 2.3 min (7 steps) to 4.3 min (14 steps) on 16 vCPUs (AMD EPYC), summing to 22 min."]}}